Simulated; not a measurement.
{"formula": "LaMgNiCd", "space_group": "Cmc2_1", "property": "plasma frequency and Fermi velocity", "method": {"name": "r²SCAN", "program": "The DFT code and BoltzTraP2 26.3.1", "known_error": "In our tests on 28 metals, its plasma frequencies missed the measured ones by 13% in the median and were mostly too high, most of all in the magnets Fe and FeSn, at 1.7 and 2.6 times the measured."}, "notes": ["BoltzTraP2 interpolated the bands from 571 irreducible k-points. The sums over the Fermi surface are at 300 K, without spin–orbit coupling. The plasma frequency is Drude's, unscreened. All electrons are taken to have one mean free path λ, which isn't calculated. Correlations that make electrons heavier are left out."], "structure": {"cell": {"a": 4.363, "b": 9.851, "c": 8.114}, "sites": [["La", "4a", 0, 0.0523, 0], ["Mg", "4a", 0, 0.3391, 0.1997], ["Ni", "4a", 0, 0.2134, 0.5053], ["Cd", "4a", 0, 0.3487, 0.8022]], "relaxed_in": "r²SCAN", "starting_structure": "a calculated one from the Open Quantum Materials Database"}, "values": {"plasma_frequency_eV": 3.35, "rms_fermi_velocity_1e5_m_per_s": 4.17, "resistivity_times_mean_free_path_1e-16_ohm_m2": 19.5, "lowest_plasma_frequency_eV": 2.55, "highest_plasma_frequency_eV": 4.16, "resistivity_times_mean_free_path_along_best_axis_1e-16_ohm_m2": 13.0, "resistivity_times_mean_free_path_along_worst_axis_1e-16_ohm_m2": 32.6}, "ground_state": {"method": "r²SCAN", "program": "dft", "energy_above_hull_meV_per_atom": 4, "magnetic_order": "none"}, "notes_on_the_results": {"notes": ["The plasma frequency is 4.16 eV along a, 3.15 along c and 2.55 along b, with a root mean square of 3.35. On their own k-mesh, these sums have 0.54 states per eV and atom at the Fermi level.", "The resistivity times λ is 13.0 × 10⁻¹⁶ Ω m² along a, 21.6 along c and 32.6 along b, with a harmonic mean of 19.5."]}, "run_times": {"this_property": ["r²SCAN single point with band energies (8 atoms, 240 k-points, bands at 90 k-points): 55 s on 4 vCPUs (Intel Xeon).", "r²SCAN single point with band energies, 4 runs (8 atoms, 240 k-points): from 17 s (bands at 220 k-points) to 28 s (bands at 571 k-points) on 16 vCPUs (Intel Xeon), summing to 95 s.", "BoltzTraP2, band interpolation and Boltzmann transport, 3 runs (8 atoms, 5 bands): from 4 s (90 irreducible k-points) to 5 s (571 irreducible k-points) on 4 vCPUs (AMD EPYC), summing to 14 s.", "Together these used 30 vCPU-minutes."]}}